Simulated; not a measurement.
{"formula": "LiF", "space_group": "Fm-3m", "property": "the elastic constants, and the bulk, shear and Young's moduli, in HSE06", "method": {"name": "small strains in HSE06, starting from the crystal as relaxed in HSE06", "program": "dft", "run_in": "HSE06", "as_run": ["The DFT code strained the relaxed crystal in HSE06. Its stresses are corrected for a coarse k-mesh by runs of r²SCAN."], "in_general": "The crystal is relaxed in HSE06, with D3 dispersion if its ground state is in HSE06+D3 or has layers, chains or molecules, and strained slightly along each independent direction, in its magnetic order. Each cell's atoms are relaxed on a coarse k-mesh, and r²SCAN's change of stress on a fine one corrects for that, except in magnetic, correlated or nearly gapless insulators. The moduli are Hill's means at 0 K. The DFT code relaxes the crystal and each strained cell's atoms, and gives the stresses. Our own scripts combine them and fit the constants."}, "notes": ["The DFT code strained the relaxed crystal in HSE06. Its stresses are corrected for a coarse k-mesh by runs of r²SCAN."], "structure": {"cell": {"a": 4.011}, "sites": [["Li", "4a", 0, 0, 0], ["F", "4b", 0.5, 0.5, 0.5]], "relaxed_in": "HSE06", "starting_structure": "a measured one from the Crystallography Open Database"}, "values": {"bulk_modulus_in_HSE06_in_GPa": 74, "shear_modulus_in_HSE06_in_GPa": 52, "Young's_modulus_in_HSE06_in_GPa": 127}, "notes_on_the_results": {"notes": ["Elastic constants in GPa (atoms relaxed under strains of about 1%): C₁₁ = 123, C₁₂ = 49.4, C₄₄ = 66.2.", "A polycrystal, by Hill's mean: bulk modulus 73.8 GPa, shear modulus 52.3 GPa, Young's modulus 127 GPa, Poisson's ratio 0.21.", "Held at the hybrid's lattice and not its own, and with its atoms relaxed, r²SCAN gives a bulk modulus of 72.6 GPa and a shear modulus of 55.0 GPa."]}, "run_times": {"this_calculation": ["r²SCAN relaxation in a fixed cell for the elastic constants, 3 runs (2 atoms, 10×10×10 k-mesh, 1 step): 1 to 7 s each on 4 vCPUs (Intel Xeon), summing to 13 s.", "HSE06 relaxation in a fixed cell for the elastic constants, 2 runs (2 atoms, 6×6×6 k-mesh, 1 step): 2 to 5 s each on 16 vCPUs (Intel Xeon).", "r²SCAN single point for the elastic constants, 4 runs (2 atoms): from 5 s (6×6×6 k-mesh) to 7 s (10×10×10 k-mesh) on 4 vCPUs (Intel Xeon), summing to 24 s.", "Together these used 4.3 vCPU-minutes."]}}